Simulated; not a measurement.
{"material": "amorphous Al₀.₅Si₀.₅O₁.₀₇N₀.₄₆ on 4H-SiC", "family": "amorphous insulators on GaN and silicon carbide", "design": {"channel": "4H-SiC", "host": "Al", "guest": "Si", "share": 0.5, "nitrogen": 0.3}, "what": "one cell of amorphous Al₀.₅Si₀.₅O₁.₀₇N₀.₄₆", "formula": "Al25N23O53Si25", "method": "Quenched from the melt with the learned potential PET-MAD, which also gave the vibrations, and relaxed with its cell in r²SCAN (our DFT code). The gap with vibrations is from one snapshot, so its difference from the gap at rest is noisy. A gap is at Γ. It passes over one filled level for every 20 anions, and up to as many empty ones that are spread over fewer than ten atoms. The optical permittivity is from r²SCAN in VASP.", "check_against_measurements": {"summary": "Barriers for holes were compared with 18 photoemission values from three groups, mostly of simple oxides on GaN. A change of insulator within one group's values was 0.63 eV off, against 1.03 eV for predicting no change, but among the metal oxides alone it was hardly better than predicting no change. Barriers for electrons failed the same check (1.6 eV off, no better than no change), and oxynitrides, the interface's own dipole and the other properties are unchecked.", "properties": {"barrier for holes": {"bar": "missed, with an error in a change of 0.63 eV, where 0.5 was allowed and predicting no change gives 1.03", "least_change_taken_as_resolved": "0.65 eV"}}, "failed": {"barrier for electrons": "an error in a change of 1.63 eV, against a bar of 0.50 and 1.60 for predicting no change"}}, "known_limit": "Against 12 measured cases on GaN and SiC, ten of this method's conduction edges were within about 0.8 eV, as often high as low. MgO's was about 3 eV too low, and that of an oxide of Al and Ti 1.5 eV too high. So a change in the barrier for electrons between insulators was no better than predicting none.", "caveats": ["By our own rule, a cell is partly crystallised if its cations' strongest Bragg peak is over half a perfect crystal's. Glassy ones have 0.15 to 0.4 of it, and some lie between.", "The hybrid's gaps of these glasses can miss those of real films by about 2 eV either way. Silica's is 9.9 eV against a measured 8.9 (Afanas'ev and Stesmans, 2000), and MgO's barriers on GaN are 2.3 eV for holes and 0.1 for electrons, against a measured 1.2 and 2.8 (Supardan and colleagues, 2019)."], "quench_ps": 13.8, "partly_crystallised": false, "density_g_cm3": 2.561, "optical_permittivity_zz": 2.729, "gap_ev": {"r2scan": 3.585, "hse06": 4.54, "dielectric_dependent_pbe0": 6.337, "dielectric_dependent_pbe0_with_vibrations": 6.166}, "cations": {"Al": {"anions_around": 4.2, "median_bond_angstrom": 1.841}, "Si": {"anions_around": 3.96, "median_bond_angstrom": 1.665}}, "largest_force_left_ev_angstrom": 0.033, "structure_from_learned_potential": {"lattice_angstrom": [[11.857, 0.0, 0.0], [0.0, 11.857, 0.0], [0.0, 0.0, 11.857]], "sites_fractional": [["Al", 0.7646, 0.4869, 0.4148], ["Si", 0.279, 0.8647, 0.3786], ["Si", 0.5197, 0.1196, 0.3722], ["O", 0.7615, 0.9452, 0.7886], ["O", 0.0519, 0.6598, 0.0167], ["O", 0.1754, 0.7235, 0.7244], ["Al", 0.26, 0.6061, 0.7239], ["O", 0.4971, 0.4119, 0.633], ["N", 0.9, 0.7382, 0.8585], ["O", 0.8352, 0.0187, 0.0025], ["Si", 0.1364, 0.6806, 0.1237], ["Si", 0.7363, 0.0289, 0.9119], ["O", 0.9253, 0.4715, 0.3551], ["N", 0.6854, 0.3561, 0.4447], ["Si", 0.0638, 0.9955, 0.6177], ["Si", 0.881, 0.6456, 0.7536], ["Al", 0.3398, 0.5393, 0.3456], ["O", 0.3791, 0.6087, 0.6305], ["Si", 0.2931, 0.2997, 0.9913], ["O", 0.3774, 0.2815, 0.0991], ["Si", 0.4745, 0.5374, 0.5721], ["Si", 0.9267, 0.717, 0.0042], ["N", 0.8253, 0.7262, 0.6429], ["Al", 0.5911, 0.4755, 0.7384], ["N", 0.6088, 0.9552, 0.9277], ["N", 0.3239, 0.9802, 0.0307], ["O", 0.0816, 0.0322, 0.0401], ["O", 0.2496, 0.2261, 0.4031], ["Si", 0.9588, 0.0581, 0.3854], ["N", 0.8621, 0.2748, 0.6277], ["N", 0.0578, 0.1489, 0.3456], ["Si", 0.5194, 0.8736, 0.4604], ["N", 0.0119, 0.9121, 0.7269], ["O", 0.8436, 0.1208, 0.423], ["O", 0.5192, 0.9661, 0.1453], ["Si", 0.9893, 0.4334, 0.8404], ["O", 0.38, 0.3531, 0.8953], ["N", 0.6512, 0.1753, 0.6083], ["N", 0.4004, 0.7757, 0.0151], ["O", 0.3397, 0.4164, 0.268], ["O", 0.4727, 0.5087, 0.4375], ["Al", 0.1894, 0.5283, 0.9602], ["Si", 0.9766, 0.4847, 0.4861], ["O", 0.3293, 0.882, 0.2587], ["O", 0.7137, 0.4489, 0.0526], ["Si", 0.2735, 0.8457, 0.0038], ["Al", 0.593, 0.3133, 0.5684], ["Al", 0.1061, 0.2891, 0.3777], ["N", 0.0713, 0.375, 0.5155], ["Al", 0.3982, 0.6549, 0.1184], ["Al", 0.6612, 0.7211, 0.64], ["Si", 0.8238, 0.4157, 0.6598], ["O", 0.0315, 0.3238, 0.7753], ["O", 0.9358, 0.9755, 0.263], ["O", 0.596, 0.8063, 0.5443], ["O", 0.924, 0.4541, 0.1483], ["O", 0.3666, 0.6528, 0.2627], ["O", 0.5295, 0.5228, 0.8551], ["Al", 0.375, 0.002, 0.187], ["O", 0.2328, 0.1803, 0.9674], ["O", 0.3091, 0.5592, 0.8658], ["Al", 0.5284, 0.0807, 0.6142], ["Al", 0.8562, 0.6857, 0.4788], ["O", 0.6305, 0.0896, 0.3016], ["O", 0.5918, 0.6453, 0.177], ["O", 0.5404, 0.9713, 0.7079], ["Al", 0.2037, 0.104, 0.3267], ["Al", 0.6003, 0.5076, 0.1229], ["N", 0.5559, 0.3941, 0.2175], ["Al", 0.9547, 0.9747, 0.0779], ["Al", 0.8775, 0.8544, 0.7545], ["N", 0.7404, 0.848, 0.2444], ["O", 0.9309, 0.7726, 0.3565], ["O", 0.2392, 0.0916, 0.1842], ["O", 0.7319, 0.1517, 0.8545], ["Si", 0.0152, 0.4844, 0.2419], ["O", 0.1993, 0.3933, 0.013], ["Si", 0.1501, 0.8536, 0.7541], ["O", 0.1818, 0.8087, 0.1061], ["Al", 0.0171, 0.2651, 0.6427], ["Al", 0.0675, 0.7001, 0.3686], ["N", 0.4871, 0.2508, 0.4404], ["Si", 0.843, 0.4793, 0.0418], ["Si", 0.2048, 0.4412, 0.5485], ["O", 0.4073, 0.088, 0.307], ["O", 0.2318, 0.9911, 0.4213], ["Al", 0.7392, 0.225, 0.7299], ["O", 0.3023, 0.3455, 0.5633], ["Al", 0.6282, 0.9499, 0.245], ["Al", 0.5489, 0.3772, 0.3634], ["O", 0.0074, 0.6222, 0.4842], ["Al", 0.6581, 0.7207, 0.2859], ["N", 0.8483, 0.4947, 0.5448], ["Al", 0.773, 0.2181, 0.5019], ["O", 0.1996, 0.8611, 0.8853], ["O", 0.2323, 0.525, 0.4454], ["N", 0.3786, 0.1222, 0.5853], ["O", 0.1813, 0.4994, 0.6649], ["Si", 0.2108, 0.0724, 0.048], ["O", 0.8392, 0.6167, 0.0317], ["O", 0.552, 0.8392, 0.3338], ["Si", 0.4182, 0.4844, 0.9193], ["O", 0.0676, 0.1319, 0.6262], ["O", 0.998, 0.9741, 0.4931], ["O", 0.6232, 0.771, 0.7719], ["N", 0.1974, 0.9412, 0.6487], ["Si", 0.6183, 0.9031, 0.7944], ["N", 0.9294, 0.8227, 0.105], ["O", 0.5405, 0.0129, 0.4746], ["N", 0.0751, 0.6183, 0.239], ["Al", 0.3007, 0.9953, 0.5599], ["O", 0.2431, 0.6072, 0.0769], ["O", 0.5987, 0.5853, 0.6273], ["Al", 0.4844, 0.9102, 0.0124], ["O", 0.1018, 0.3867, 0.2704], ["O", 0.0838, 0.524, 0.8632], ["O", 0.9056, 0.4052, 0.9448], ["N", 0.4443, 0.5053, 0.0613], ["Si", 0.4236, 0.3934, 0.1642], ["O", 0.1844, 0.7751, 0.4022], ["Si", 0.8793, 0.8446, 0.2428], ["Si", 0.3506, 0.234, 0.5006], ["N", 0.8944, 0.5069, 0.753], ["O", 0.3807, 0.8663, 0.4838], ["N", 0.6985, 0.3772, 0.7161], ["N", 0.7336, 0.6356, 0.3941]]}, "structure_after_r2scan": {"lattice_angstrom": [[11.841, 0.153, -0.154], [0.153, 11.811, 0.162], [-0.154, 0.162, 11.812]], "sites_fractional": [["Al", 0.7592, 0.4874, 0.4145], ["Si", 0.2789, 0.8655, 0.3783], ["Si", 0.5177, 0.1215, 0.3709], ["O", 0.7614, 0.9411, 0.7933], ["O", 0.0602, 0.6548, 0.0185], ["O", 0.1666, 0.7207, 0.7227], ["Al", 0.2576, 0.6058, 0.7217], ["O", 0.4956, 0.4112, 0.637], ["N", 0.9083, 0.7363, 0.8555], ["O", 0.8309, 0.0178, 0.0088], ["Si", 0.1442, 0.6819, 0.1292], ["Si", 0.7327, 0.0252, 0.9148], ["O", 0.9284, 0.4739, 0.3533], ["N", 0.6822, 0.3571, 0.4476], ["Si", 0.0642, 0.9951, 0.6115], ["Si", 0.8874, 0.6431, 0.7535], ["Al", 0.3371, 0.5398, 0.3473], ["O", 0.3765, 0.6107, 0.6303], ["Si", 0.2878, 0.3065, 0.9941], ["O", 0.3752, 0.2834, 0.103], ["Si", 0.4731, 0.5387, 0.5748], ["Si", 0.9324, 0.716, 0.0029], ["N", 0.8271, 0.7253, 0.6407], ["Al", 0.5909, 0.4716, 0.7438], ["N", 0.6077, 0.9506, 0.9288], ["N", 0.3177, 0.9834, 0.0278], ["O", 0.077, 0.0358, 0.0354], ["O", 0.2472, 0.224, 0.4056], ["Si", 0.958, 0.0615, 0.3775], ["N", 0.8631, 0.2715, 0.6289], ["N", 0.0559, 0.1511, 0.338], ["Si", 0.5214, 0.8735, 0.4578], ["N", 0.0104, 0.9144, 0.7209], ["O", 0.843, 0.1251, 0.417], ["O", 0.5152, 0.9738, 0.1423], ["Si", 0.9895, 0.4294, 0.8428], ["O", 0.374, 0.357, 0.8978], ["N", 0.6547, 0.1712, 0.6075], ["N", 0.4024, 0.7793, 0.0192], ["O", 0.3505, 0.4157, 0.2743], ["O", 0.4712, 0.5106, 0.4403], ["Al", 0.1808, 0.5419, 0.9625], ["Si", 0.976, 0.4837, 0.4864], ["O", 0.3278, 0.886, 0.2587], ["O", 0.7185, 0.4529, 0.0562], ["Si", 0.2729, 0.8472, 0.0046], ["Al", 0.5941, 0.3138, 0.573], ["Al", 0.1033, 0.2871, 0.3821], ["N", 0.0719, 0.3722, 0.5192], ["Al", 0.4087, 0.6567, 0.1235], ["Al", 0.6635, 0.7174, 0.6437], ["Si", 0.8224, 0.4127, 0.6593], ["O", 0.0339, 0.32, 0.7792], ["O", 0.933, 0.9766, 0.2546], ["O", 0.5997, 0.8035, 0.5434], ["O", 0.9348, 0.4554, 0.1469], ["O", 0.3655, 0.6548, 0.2654], ["O", 0.5245, 0.5199, 0.8554], ["Al", 0.3719, 0.0062, 0.1849], ["O", 0.2263, 0.1898, 0.9669], ["O", 0.3034, 0.5661, 0.8674], ["Al", 0.5329, 0.0769, 0.6135], ["Al", 0.8541, 0.6852, 0.477], ["O", 0.6274, 0.0929, 0.2998], ["O", 0.5825, 0.646, 0.1742], ["O", 0.5426, 0.9627, 0.7059], ["Al", 0.2042, 0.1067, 0.3231], ["Al", 0.6014, 0.5055, 0.1232], ["N", 0.5612, 0.39, 0.2186], ["Al", 0.9556, 0.976, 0.0822], ["Al", 0.8791, 0.8542, 0.7509], ["N", 0.7378, 0.8485, 0.2353], ["O", 0.9294, 0.7724, 0.3558], ["O", 0.2353, 0.0962, 0.1801], ["O", 0.7263, 0.149, 0.8554], ["Si", 0.0211, 0.4877, 0.2446], ["O", 0.196, 0.4034, 0.0162], ["Si", 0.1476, 0.8518, 0.752], ["O", 0.1813, 0.8116, 0.1059], ["Al", 0.0191, 0.263, 0.6465], ["Al", 0.0687, 0.7004, 0.3726], ["N", 0.4853, 0.2497, 0.4409], ["Si", 0.8479, 0.4791, 0.0418], ["Si", 0.2051, 0.4378, 0.5502], ["O", 0.4041, 0.0904, 0.3057], ["O", 0.2316, 0.9916, 0.4209], ["Al", 0.7427, 0.2199, 0.7291], ["O", 0.3039, 0.3408, 0.5657], ["Al", 0.6276, 0.9555, 0.2416], ["Al", 0.5424, 0.3785, 0.3649], ["O", 0.0078, 0.6204, 0.4871], ["Al", 0.6546, 0.7236, 0.2802], ["N", 0.8482, 0.4929, 0.5429], ["Al", 0.7723, 0.2186, 0.5002], ["O", 0.1983, 0.8569, 0.8837], ["O", 0.2309, 0.5237, 0.4462], ["N", 0.3813, 0.116, 0.5858], ["O", 0.1843, 0.4958, 0.666], ["Si", 0.2049, 0.0775, 0.0438], ["O", 0.8444, 0.617, 0.0268], ["O", 0.5531, 0.843, 0.331], ["Si", 0.4133, 0.4873, 0.9207], ["O", 0.0705, 0.1316, 0.6183], ["O", 0.9988, 0.9743, 0.4859], ["O", 0.6304, 0.7632, 0.7771], ["N", 0.1977, 0.9372, 0.6465], ["Si", 0.621, 0.8956, 0.7985], ["N", 0.9339, 0.82, 0.1041], ["O", 0.5426, 0.0115, 0.4732], ["N", 0.0794, 0.6209, 0.2427], ["Al", 0.3026, 0.9912, 0.5615], ["O", 0.2498, 0.6098, 0.0805], ["O", 0.5977, 0.5839, 0.6309], ["Al", 0.4813, 0.9131, 0.0121], ["O", 0.1103, 0.389, 0.2767], ["O", 0.0775, 0.526, 0.8593], ["O", 0.9079, 0.4011, 0.9478], ["N", 0.4454, 0.5051, 0.0621], ["Si", 0.427, 0.393, 0.1654], ["O", 0.1852, 0.7765, 0.402], ["Si", 0.8771, 0.8434, 0.2377], ["Si", 0.3515, 0.2306, 0.5017], ["N", 0.8895, 0.503, 0.7536], ["O", 0.3839, 0.8634, 0.4834], ["N", 0.6984, 0.3732, 0.7147], ["N", 0.7325, 0.6369, 0.3897]]}, "run_times": ["r²SCAN and HSE06 on the channel's crystal in our DFT code (8 atoms): 8 s on 16 vCPUs (Intel Xeon).", "melt, quench and vibrations of the glass with PET-MAD, 6 runs (126 atoms): 1,967 to 2,327 s each on 4 vCPUs (Intel Xeon).", "r²SCAN relaxation of the glass in our DFT code, 6 runs (126 atoms): 115 to 253 s each on 16 vCPUs (AMD EPYC, Intel Xeon).", "levels of the glass in our DFT code, once with HSE06 and twice with dielectric-dependent PBE0, 6 runs (126 atoms): 173 to 290 s each on 16 vCPUs (AMD EPYC, Intel Xeon).", "melt and quench of the insulator on the channel with PET-MAD, 10 runs (299 atoms): 778 to 2,802 s each on 16 vCPUs (AMD EPYC, Intel Xeon).", "r²SCAN relaxation of the stack in our DFT code, 10 runs (395 atoms): 157 to 637 s each on 16 vCPUs (AMD EPYC, Intel Xeon)."]}